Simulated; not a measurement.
{"formula": "BaLaON", "space_group": "Pmc2_1", "property": "band gap", "method": {"name": "HSE06, without phonons or spin–orbit coupling, but for the values that name the coupling", "program": "dft", "known_error": "In our tests on 150 semiconductors to which it gave 1 to 4 eV, HSE06 missed the measured gap by 0.3 eV on average, and was up to about 1 eV too narrow in ionic ones."}, "notes": ["Coordinates of k are in the reciprocal axes of the conventional cell."], "values": {"band_gap_eV": 1.75, "gap_type": "indirect", "valence_top_at": "zone-boundary point k = (0.5, 0, 0)", "conduction_bottom_at": "Γ", "least_direct_gap_eV": 2.3, "least_direct_gap_at": "Γ", "band_gap_with_spin_orbit_eV": 1.74}, "structure": {"cell": {"a": 4.06, "b": 7.46, "c": 6.397}, "sites": [["Ba", "2a", 0, 0.161, 0], ["La", "2b", 0.5, 0.3432, 0.4904], ["O", "2b", 0.5, 0.3554, 0.1186], ["N", "2a", 0, 0.1962, 0.5776]], "relaxed_in": "r²SCAN", "starting_structure": "a calculated one from the Open Quantum Materials Database"}, "ground_state": {"method": "r²SCAN", "program": "dft", "energy_above_hull_meV_per_atom": 101, "band_gap_eV": 1.12, "magnetic_order": "none"}, "notes_on_the_results": {"notes": ["The gap with spin–orbit coupling is HSE06's, less the 0.01 eV that the coupling takes from the gap in r²SCAN on this structure."]}, "run_times": {"this_property": ["HSE06 single point with band energies (8 atoms, 108 k-points, bands at 4 k-points): 32 s on 16 vCPUs (Intel Xeon).", "r²SCAN+SOC single point with band energies (8 atoms, 54 k-points, with a search for the band edges over many further k-points): 45 s on 16 vCPUs (Intel Xeon).", "Together these used 21 vCPU-minutes.", "Of these, the runs added for a study of the band edges with spin–orbit coupling (methods run: r²SCAN+SOC) used 12 vCPU-minutes.", "A calculation may also rest on runs that weren't added for it."]}}